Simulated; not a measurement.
{"title": "First ligand exchange, on hydroxylated hexagonal La₂O₃(0001), with 10.0 OH per nm²: AlMe₂(OiPr) monomer binds at O–H and loses Me as CH₄", "sort": "first ligand exchange", "process": "Steps of this sort occur in a precursor's half-cycle of atomic layer deposition. These molecules and this surface are one of many combinations that were calculated for comparison, and need not be a working process.", "equation": "O–H* + AlMe₂(OiPr) → O–AlMe(OiPr)* + CH₄", "notation": "A star marks what is bound to the surface. Me is methyl and OiPr is isopropoxo. AlMe₂(OiPr) arrives as a monomer. Such compounds can form dimers or chains, and the energies leave out what it takes to part those.", "surface": "hydroxylated hexagonal La₂O₃(0001), with 10.0 OH per nm²", "molecules": ["AlMe₂(OiPr), isopropoxodimethylaluminium (DMAI)", "CH₄, methane"], "series": [{"series": "on several surfaces: AlMe₂(OiPr) monomer binds at X–H and loses Me as CH₄", "what_changes": "the surface", "here": "hydroxylated hexagonal La₂O₃(0001), with 10.0 OH per nm²"}, {"series": "on hydroxylated hexagonal La₂O₃(0001), with 10.0 OH per nm²: a precursor of Al binds at O–H and loses Me as CH₄", "what_changes": "the rest of the precursor", "here": "AlMe₂(OiPr) monomer"}, {"series": "on hydroxylated hexagonal La₂O₃(0001), with 10.0 OH per nm²: AlMe₂(OiPr) monomer loses one Me after another, the first as it arrives from the gas", "what_changes": "the number of ligands already lost", "here": 0}], "method": {"slab": "The slab was cut from the bulk crystal, with 2 layers of five planes, of which the lowest is held. Water was split on it, at places that were sought with the learned potential PET-MAD and ranked in r²SCAN+rVV10. Its top layer is an oxyhydroxide, with one OH in twelve buried. Its back is bare and relaxed. The cell has r²SCAN+rVV10's own lattice constants. The ending has many forms. This is the lowest that a search found in this cell, and an adsorbate may bring about a lower one. For this record DFT relaxed all but the 45 held atoms of the slab's 108 (La₃₆H₁₂O₆₀), in a periodic cell of 11.79 by 11.79 Å at 120° (1.20 nm²) that is 30 Å high.", "dft": "Plane-wave PAW DFT in our DFT code, with a cutoff of 540 eV (around which the plane waves fade out), the Γ point alone, Gaussian smearing of 0.01 eV and a dipole correction. Each gas is one molecule in a box, at the same cutoff. Structures were converged on r²SCAN+rVV10's own forces, to 0.03 eV/Å unless a doubt says otherwise, by our optimiser, in which a learned potential only chooses the next point. Each energy is then a single point with a search for lower electronic states, magnetic ones included. The values in HSE06-D3(BJ), rev-vdW-DF2, RPBE and ωB97M-V are such single points on r²SCAN+rVV10's structures, and not those methods' own minima or saddles. RPBE has no dispersion term, so can put a state that dispersion binds, as it does a large adsorbed molecule, far too high.", "search": "Paths were searched with the potential PET-MAD (PET-MAD-S 1.6, learned from r²SCAN without spin), with D3(BJ) added. From 32 choices of reacting atoms it relaxed 224 poses with the bonds half made, tried to climb from 32 of them to saddles, and drove the bonds from 20 other starts, and found 49 paths, repeats included. The choices were of these sorts: at an OH bonded to two La, with that group's own hydrogen; at an OH bonded to three La, with that group's own hydrogen; at an OH bonded to three La, with the proton of a neighbour, an OH bonded to two La; at an OH bonded to two La, with the proton of a neighbour, an OH bonded to three La; at an OH bonded to three La, with that group's own hydrogen, from a start that also touches an OH bonded to three La. A second learned potential made 192 further searches for saddles and relaxed 200 poses of the adsorbed gas. 10 of the lowest paths were then tried in DFT. The record gives one that runs downhill from the gas if there is one, and otherwise the lowest, preferring those without side reactions. Each saddle has a negative curvature in DFT, and was followed down on both sides. A lower path, or another reaction altogether, may exist. Any barrier between the gas and the path's start wasn't searched for in DFT.", "zero_point_terms": "They are harmonic, from the vibrations of 14 atoms at and around the reacting bonds, with all the others held. Each is for r²SCAN+rVV10's own states, and needn't suit a method whose value is between others. None is given for a value whose free molecule isn't wholly among those atoms.", "warnings": "The optimiser's points go through the program's interface for dynamics, which can warn of a trajectory's energy whenever the search jumps to an unrelated structure. A real change of electronic state at a given structure shows against its single point, and is then listed as a doubt."}, "known_errors": ["This sort of step missed our check against measurements. Against 4 measured apparent activation energies, of silanes with silica's OH and of water with Al–CH₃, with zero-point terms added, r²SCAN+rVV10 was off by 0.27 eV on average (31% of their mean size), and too low in 2. On the same structures the error was 0.26 eV (30%) in HSE06-D3(BJ), 0.28 eV (33%) in rev-vdW-DF2, 0.48 eV (56%) in RPBE. Of 5 differences over 0.3 eV between those cases, r²SCAN+rVV10 had the right sign in 3, and was off by 0.45 eV (55%) on average. One reference was measured in supercritical CO₂, and one is our slope through two measured rates. No barrier of a metal precursor, or on a nitride, was checked. As a rough test of energies, one molecule's ligand exchanges in r²SCAN+rVV10 released this share of a whole cycle's measured heat, which includes the film's condensation: 72% for Al₂O₃.", "In 97 random steps of this kind, searched with one potential, a second search with twice the tries found a path more than 0.1 eV lower, or one with no barrier, in 16, where barriers averaged 0.9 eV. Three slower ones hadn't ended, and neither search can find a mechanism that wasn't among its routes.", "On our structures, mostly of non-metals, VASP's single points repeated 133 of r²SCAN+rVV10's barriers to 0.008 eV on average (1% of their mean size), and 159 reaction energies to 0.012 eV (1%). A finer k-mesh moved such values by under 0.01 eV on average (under 1%), and by 0.17 eV at most.", "Energies are electronic ones, extrapolated to no smearing, with no zero-point, thermal or entropy terms and no spin–orbit coupling. They hold for this slab and coverage, and the slab's size wasn't varied for this case."], "doubts": ["Some of these results are doubtful; see the notes after them."], "reacting_bonds": {"site_and_mechanism": "at an OH bonded to two La, with that group's own hydrogen", "bonds_to_form": ["H104–C114", "Al109–O101"], "bonds_to_break": ["O101–H104", "Al109–C114"]}, "outcome": "One saddle was found on the path.", "values": [{"quantity": "barrier", "definition": "The energy of the saddle less that of the adsorbed complex. The path itself starts 0.54 eV above the latter, and no barrier between those two was calculated.", "eV": {"r²SCAN+rVV10": 0.83, "HSE06-D3(BJ)": 0.89, "rev-vdW-DF2": 0.81, "RPBE": 0.79, "ωB97M-V": 0.93}, "agreement": "The slab's 4 methods with dispersion span 0.12 eV, or 14% of r²SCAN+rVV10's value.", "zero_point_term_to_add_eV": {"r²SCAN+rVV10": -0.07}}, {"quantity": "saddle's energy from the gas", "definition": "The energy of the saddle less that of the reactants apart. It's negative where the saddle lies below the gas's level.", "eV": {"r²SCAN+rVV10": -2.13, "HSE06-D3(BJ)": -2.24, "rev-vdW-DF2": -1.74, "RPBE": -0.26, "ωB97M-V": -2.02}, "agreement": "The slab's 4 methods with dispersion agree on the sign, and span 0.50 eV, or 23% of r²SCAN+rVV10's value. RPBE, without dispersion, has the same sign as r²SCAN+rVV10."}, {"quantity": "reverse barrier", "definition": "The energy of the saddle less that of the path's end.", "eV": {"r²SCAN+rVV10": 1.76, "HSE06-D3(BJ)": 1.74, "rev-vdW-DF2": 1.78, "RPBE": 1.96, "ωB97M-V": 1.82}, "agreement": "The slab's 4 methods with dispersion span 0.08 eV, or 5% of r²SCAN+rVV10's value.", "zero_point_term_to_add_eV": {"r²SCAN+rVV10": -0.11}}, {"quantity": "adsorption energy", "definition": "The energy of the adsorbed complex less that of the reactants apart. It's negative where the gas binds, before it reacts. Only places near the reacting sites were searched.", "eV": {"r²SCAN+rVV10": -2.96, "HSE06-D3(BJ)": -3.14, "rev-vdW-DF2": -2.56, "RPBE": -1.05, "ωB97M-V": -2.95}, "agreement": "The slab's 4 methods with dispersion agree on the sign, and span 0.58 eV, or 20% of r²SCAN+rVV10's value. RPBE, without dispersion, has the same sign as r²SCAN+rVV10."}, {"quantity": "reaction energy", "definition": "The energy of the products apart less that of the reactants apart. It's negative where the step releases energy. The surface after was relaxed from this path's end, and may not be in its lowest form.", "eV": {"r²SCAN+rVV10": -3.65, "HSE06-D3(BJ)": -3.72, "rev-vdW-DF2": -3.34, "RPBE": -2.4, "ωB97M-V": -3.59}, "agreement": "The slab's 4 methods with dispersion agree on the sign, and span 0.38 eV, or 10% of r²SCAN+rVV10's value. RPBE, without dispersion, has the same sign as r²SCAN+rVV10."}, {"quantity": "reaction energy to the lowest product found", "definition": "The same equation's energy, to the lowest product of a separate search over sites and conformers, which a learned potential proposed and DFT relaxed. No path to that product was calculated. This case's series take this value. Its route or site, before it relaxed: at an OH bonded to three La, with that group's own hydrogen, from a start that also touches an OH bonded to three La. In it O86 is bonded to Al109, La81, La77 and La74; O93 is bonded to H96, Al109, La74 and La78; Al109 is bonded to O86, O121, O93 and C114.", "eV": {"r²SCAN+rVV10": -3.84, "HSE06-D3(BJ)": -3.95, "rev-vdW-DF2": -3.5, "RPBE": -2.38, "ωB97M-V": -3.8}, "agreement": "The slab's 4 methods with dispersion agree on the sign, and span 0.45 eV, or 12% of r²SCAN+rVV10's value. RPBE, without dispersion, has the same sign as r²SCAN+rVV10."}, {"quantity": "reaction energy before anything leaves", "definition": "The energy of the path's end less that of the reactants apart.", "eV": {"r²SCAN+rVV10": -3.89, "HSE06-D3(BJ)": -3.99, "rev-vdW-DF2": -3.52, "RPBE": -2.22, "ωB97M-V": -3.84}, "agreement": "The slab's 4 methods with dispersion agree on the sign, and span 0.47 eV, or 12% of r²SCAN+rVV10's value. RPBE, without dispersion, has the same sign as r²SCAN+rVV10."}, {"quantity": "desorption energy of what leaves", "definition": "The energy of the products apart less that of the path's end. It includes the surface's relaxation afterwards, and no barrier to it was searched for.", "eV": {"r²SCAN+rVV10": 0.24, "HSE06-D3(BJ)": 0.27, "rev-vdW-DF2": 0.19, "RPBE": -0.18, "ωB97M-V": 0.25}, "agreement": "The slab's 4 methods with dispersion agree on the sign, and span 0.08 eV, or 33% of r²SCAN+rVV10's value. RPBE, without dispersion, has the opposite sign to r²SCAN+rVV10.", "zero_point_term_to_add_eV": {"r²SCAN+rVV10": -0.04}}], "rate_constants": {"about": "log₁₀ of rates in s⁻¹ over one saddle at one site, by harmonic transition-state theory. Each takes its method's energies, and r²SCAN+rVV10's quantum vibrations of the atoms that the zero-point terms cover, with those under 50 cm⁻¹ raised to that. The spread is that of the methods with dispersion. It isn't the whole error, since tunnelling, other paths, anharmonic motion and the other atoms' entropy are left out. None is given where a barrier is too low for the theory, or from a molecule that the method binds by under 3kT. They haven't been checked against measurements, and aren't rates of growth or etching.", "tables": [{"of": "From the adsorbed complex over the saddle. The molecule can desorb instead, so this doesn't rank gases by how readily they react.", "rates": [{"celsius": 100, "log10_per_second": {"r²SCAN+rVV10": 2.1, "HSE06-D3(BJ)": 1.3, "rev-vdW-DF2": 2.4, "RPBE": 2.7, "ωB97M-V": 0.8}, "spread_in_decades": 1.6}, {"celsius": 200, "log10_per_second": {"r²SCAN+rVV10": 4.3, "HSE06-D3(BJ)": 3.6, "rev-vdW-DF2": 4.5, "RPBE": 4.8, "ωB97M-V": 3.2}, "spread_in_decades": 1.3}, {"celsius": 300, "log10_per_second": {"r²SCAN+rVV10": 5.7, "HSE06-D3(BJ)": 5.1, "rev-vdW-DF2": 5.9, "RPBE": 6.1, "ωB97M-V": 4.8}, "spread_in_decades": 1.1}, {"celsius": 400, "log10_per_second": {"r²SCAN+rVV10": 6.7, "HSE06-D3(BJ)": 6.2, "rev-vdW-DF2": 6.8, "RPBE": 7.0, "ωB97M-V": 5.9}, "spread_in_decades": 0.9}]}, {"of": "Backwards from the path's end over the saddle. The molecule can desorb instead, so this doesn't rank gases by how readily they react.", "rates": [{"celsius": 100, "log10_per_second": {"r²SCAN+rVV10": -10.8, "HSE06-D3(BJ)": -10.5, "rev-vdW-DF2": -10.9, "RPBE": null, "ωB97M-V": -11.5}, "spread_in_decades": 1.0}, {"celsius": 200, "log10_per_second": {"r²SCAN+rVV10": -6.1, "HSE06-D3(BJ)": -5.9, "rev-vdW-DF2": -6.2, "RPBE": null, "ωB97M-V": -6.6}, "spread_in_decades": 0.7}, {"celsius": 300, "log10_per_second": {"r²SCAN+rVV10": -3.0, "HSE06-D3(BJ)": -2.8, "rev-vdW-DF2": null, "RPBE": null, "ωB97M-V": -3.5}}, {"celsius": 400, "log10_per_second": {"r²SCAN+rVV10": -0.9, "HSE06-D3(BJ)": -0.7, "rev-vdW-DF2": null, "RPBE": null, "ωB97M-V": -1.3}}]}]}, "states": {"about": "All of these are r²SCAN+rVV10's, unless a key names another method. An atom's number is its place in the cell, and a bonded neighbour is any atom within about 1.3 times the sum of the covalent radii, which at a saddle can be a mere contact. Energies count from the surface before the step, with any arriving gas far away. An imaginary wavenumber is from DFT's curvature along a direction that the optimiser's model gave, so its size is a lower limit. Stiff vibrations are the harmonic ones above 1300 cm⁻¹, of the atoms around the reacting bonds alone. A slab's gap and edges are those of the whole thin slab at its k-points, surface states and underside included, so they aren't the material's own. Where a molecule has no bound empty level, its LUMO is a state of its box. The dipole is the whole cell's, and is positive where its positive end is on top.", "in_order": [{"state": "the surface before the step", "is": "a minimum", "lengths_Å": {"O101–H104": 0.96}, "stiff_vibrations_per_cm": [3828], "bonded_neighbours_Å": {"O101": "H104 0.96, La80 2.48, La78 2.50", "H104": "O101 0.96"}, "bader_charges_e": {"O101": -1.28, "H104": 0.53}, "gap_eV": {"r²SCAN+rVV10": 3.76, "HSE06-D3(BJ)": 4.39}, "band_edges_from_the_vacuum_eV": {"r²SCAN+rVV10": {"highest_filled": -4.61, "lowest_empty": -0.85}, "HSE06-D3(BJ)": {"highest_filled": -5.22, "lowest_empty": -0.83}}, "dipole_e_Å": 0.69}, {"state": "the arriving gas", "is": "a molecule of AlC₅H₁₃O", "lengths_Å": {"Al109–C114": 1.95}, "bonded_neighbours_Å": {"Al109": "O121 1.70, C110 1.94, C114 1.95", "C114": "H115 1.09, H117 1.09, H116 1.09, Al109 1.95"}, "bader_charges_e": {"Al109": 2.4, "C114": -0.75}, "homo_lumo_gap_eV": {"r²SCAN+rVV10": 5.97, "HSE06-D3(BJ)": 6.39}}, {"state": "the adsorbed complex", "is": "a minimum off the path, the lowest that was found with the gas whole, which may lie at another site", "energy_eV": -2.96, "lengths_Å": {"Al109–C114": 1.98, "Al109–O93": 1.8, "O121–La81": 2.81}, "bonded_neighbours_Å": {"La81": "O82 2.31, O72 2.42, O86 2.46, O67 2.48, O90 2.59, O102 2.71, O121 2.81", "O93": "H96 1.01, Al109 1.80, La74 2.58, La78 2.69", "Al109": "O93 1.80, O121 1.81, C114 1.98, C110 2.00", "C114": "H117 1.09, H115 1.10, H116 1.10, Al109 1.98", "O121": "C119 1.43, Al109 1.81, La81 2.81"}, "bader_charges_e": {"La81": 2.14, "O93": -1.49, "Al109": 2.48, "C114": -0.69, "O121": -1.38, "sum over the atoms from the gas": -0.01}, "gap_eV": {"r²SCAN+rVV10": 3.95, "HSE06-D3(BJ)": 4.63}, "dipole_e_Å": 0.31, "other_bonds_since_the_reactants": "La81–O121 and O93–Al109 formed"}, {"state": "the path's start", "is": "a minimum", "energy_eV": -2.43, "lengths_Å": {"H104–C114": 2.36, "Al109–O101": 1.89, "O101–H104": 0.97, "Al109–C114": 2.06}, "other_bonds_since_the_reactants": "O93–Al109 formed"}, {"state": "the saddle", "is": "a saddle", "energy_eV": -2.13, "lengths_Å": {"H104–C114": 1.62, "Al109–O101": 1.85, "O101–H104": 1.07, "Al109–C114": 2.4}, "angles_deg": {"O101–H104–C114": 156, "Al109–C114–H104": 52, "H104–O101–Al109": 76, "C114–Al109–O101": 75}, "imaginary_wavenumber_per_cm": 387, "bonded_neighbours_Å": {"O101": "H104 1.07, Al109 1.85, La80 2.49, La78 2.55", "H104": "O101 1.07, Al109 1.90", "Al109": "O121 1.80, O101 1.85, O93 1.92, H104 1.90, C110 1.97, C114 2.40", "C114": "H116 1.10, H117 1.10, H115 1.10, Al109 2.40"}, "bader_charges_e": {"O101": -1.46, "H104": 0.52, "Al109": 2.51, "C114": -0.52}, "gap_eV": {"r²SCAN+rVV10": 3.56, "HSE06-D3(BJ)": 4.17}, "dipole_e_Å": 0.09, "other_bonds_since_the_reactants": "O93–Al109 formed"}, {"state": "the path's end", "is": "a minimum", "energy_eV": -3.89, "lengths_Å": {"H104–C114": 1.09, "Al109–O101": 1.74, "O101–H104": 2.71, "Al109–C114": 4.13}, "bonded_neighbours_Å": {"O101": "Al109 1.74, La80 2.44, La78 2.49", "H104": "C114 1.09", "Al109": "O101 1.74, O121 1.79, O93 1.82, C110 1.97", "C114": "H117 1.09, H116 1.09, H115 1.09, H104 1.09"}, "bader_charges_e": {"O101": -1.54, "H104": 0.0, "Al109": 2.52, "C114": -0.01}, "gap_eV": {"r²SCAN+rVV10": 3.92, "HSE06-D3(BJ)": 4.56}, "dipole_e_Å": 0.45, "other_bonds_since_the_reactants": "O93–Al109 formed, and O65–La75 parted"}, {"state": "the surface after the step", "is": "a minimum", "lengths_Å": {"Al109–O101": 1.74}, "stiff_vibrations_per_cm": [1448, 1456, 2996, 3049, 3065], "bonded_neighbours_Å": {"O101": "Al109 1.74, La80 2.44, La78 2.50", "Al109": "O101 1.74, O121 1.79, O93 1.83, C110 1.97"}, "bader_charges_e": {"O101": -1.55, "Al109": 2.52}, "gap_eV": {"r²SCAN+rVV10": 3.93, "HSE06-D3(BJ)": 4.58}, "band_edges_from_the_vacuum_eV": {"r²SCAN+rVV10": {"highest_filled": -5.0, "lowest_empty": -1.07}, "HSE06-D3(BJ)": {"highest_filled": -5.63, "lowest_empty": -1.05}}, "dipole_e_Å": 0.41, "other_bonds_since_the_reactants": "O93–Al109 formed, and O65–La75 parted"}, {"state": "the leaving gas", "is": "a molecule of CH₄", "lengths_Å": {"H104–C114": 1.09}, "bonded_neighbours_Å": {"H104": "C114 1.09", "C114": "H115 1.09, H104 1.09, H116 1.09, H117 1.09"}, "bader_charges_e": {"H104": 0.0, "C114": 0.02}, "homo_lumo_gap_eV": {"r²SCAN+rVV10": 9.74, "HSE06-D3(BJ)": 10.18}}]}, "structures": {"about": "Positions in Å of the reacting groups and the atoms that hold them, with the vacuum along +z. The slab is periodic in its plane, so two bonded atoms may be printed a cell apart. The minima and saddles are r²SCAN+rVV10's.", "the path's start": "La78 0.01 11.01 15.66; La80 -2.07 7.97 15.91; O93 1.16 9.77 17.56; O101 -1.33 9.77 17.53; H104 -2.22 10.03 17.79; Al109 -0.28 10.16 19.04; C110 0.49 8.74 20.21; H111 0.52 9.07 21.26; H112 1.49 8.39 19.96; H113 -0.16 7.85 20.23; C114 -2.01 10.63 20.06; H115 -2.67 11.37 19.57; H116 -1.87 11.01 21.08; H117 -2.62 9.72 20.17; C118 0.56 14.24 19.12; C119 0.16 12.92 19.77; C120 0.86 12.73 21.10; O121 0.45 11.85 18.90; H122 0.28 15.09 19.74; H123 0.07 14.36 18.14; H124 1.65 14.27 18.97; H125 -0.93 12.96 19.96; H126 0.55 11.80 21.57; H127 1.95 12.69 20.94; H128 0.65 13.55 21.79", "the saddle": "La78 0.02 11.02 15.62; La80 -2.10 7.99 15.93; O93 1.16 9.73 17.65; O101 -1.39 9.87 17.40; H104 -2.04 10.25 18.16; Al109 -0.28 10.14 18.86; C110 0.00 8.80 20.28; H111 -0.20 9.19 21.28; H112 1.01 8.38 20.30; H113 -0.70 7.95 20.17; C114 -2.47 10.72 19.65; H115 -3.16 11.52 19.35; H116 -2.04 11.07 20.60; H117 -3.10 9.87 19.93; C118 0.48 14.22 19.16; C119 -0.05 12.92 19.76; C120 0.47 12.72 21.17; O121 0.32 11.83 18.94; H122 0.18 15.08 19.75; H123 0.09 14.35 18.14; H124 1.57 14.20 19.12; H125 -1.15 12.99 19.81; H126 0.08 11.79 21.60; H127 1.57 12.65 21.16; H128 0.19 13.54 21.83", "the path's end": "La78 -0.01 11.02 15.59; La80 -2.10 8.02 15.98; O93 1.15 9.65 17.74; O101 -1.50 9.98 17.31; H104 -3.29 11.10 19.00; Al109 -0.39 10.05 18.64; C110 -0.78 8.95 20.23; H111 -1.59 9.38 20.82; H112 0.08 8.85 20.91; H113 -1.09 7.94 19.97; C114 -4.22 11.30 19.54; H115 -4.95 11.77 18.87; H116 -4.02 11.97 20.38; H117 -4.63 10.37 19.91; C118 0.19 14.10 19.42; C119 -0.40 12.76 19.86; C120 0.03 12.42 21.28; O121 0.01 11.77 18.95; H122 -0.13 14.91 20.07; H123 -0.12 14.34 18.39; H124 1.28 14.05 19.45; H125 -1.50 12.86 19.84; H126 -0.40 11.46 21.58; H127 1.12 12.33 21.33; H128 -0.30 13.18 21.98"}, "notes_on_the_results": {"doubts": ["The path's start lies 0.54 eV above the adsorbed complex. No path up to it was converged, so a higher saddle may lie there. Or a much easier way may start from that complex."]}, "run_times": ["search for the step's paths with the learned potential PET-MAD and D3(BJ) (128 atoms): 7,008 s on 16 vCPUs (AMD EPYC).", "first guesses at the step's saddles with the learned potential PET-MAD and D3(BJ) (128 atoms): 628 s on 16 vCPUs (AMD EPYC).", "searches for saddles and their ends with a learned potential, and not DFT, 3 runs (128 atoms): 33 to 207 s each on one shared H100.", "turning groups about their bonds, with no energies: 4 s on 4 vCPUs (AMD EPYC).", "relaxations with a learned potential, and not DFT, 2 runs (123 to 128 atoms): 43 to 67 s each on one shared H100.", "checks of the proposed structures with the learned potential PET-MAD and D3(BJ), 2 runs (128 atoms): 75 to 731 s each on 8 vCPUs (AMD EPYC).", "r²SCAN+rVV10 relaxation in our DFT code, with the learned potential PET-MAD choosing the steps, 10 runs (108 to 128 atoms): 58 to 310 s each on 16 vCPUs (AMD EPYC, Intel Xeon).", "r²SCAN+rVV10 single point in our DFT code, with a search for lower electronic states, 13 runs (108 to 128 atoms): 65 to 285 s each on 16 vCPUs (AMD EPYC, Intel Xeon, Intel Xeon 6975P-C).", "r²SCAN+rVV10 relaxation of a molecule in our DFT code, with the learned potential PET-MAD choosing the steps, 3 runs (5 to 20 atoms): 15 to 46 s each on 8 vCPUs (AMD EPYC, Intel Xeon).", "r²SCAN+rVV10 single point of a molecule in our DFT code, with a search for lower electronic states, 3 runs (5 to 20 atoms): 17 to 39 s each on 8 vCPUs (AMD EPYC, Intel Xeon).", "r²SCAN+rVV10 search for saddles and their ends in our DFT code, with the learned potential PET-MAD choosing the steps (128 atoms): 2,415 s on 16 vCPUs (Intel Xeon).", "search for the lowest product with the learned potential PET-MAD and D3(BJ) (128 atoms): 704 s on 16 vCPUs (AMD EPYC).", "rev-vdW-DF2 single point in our DFT code, with a search for lower electronic states, 2 runs (108 to 123 atoms): 65 to 215 s each on 16 vCPUs (AMD EPYC).", "RPBE single point in our DFT code, with a search for lower electronic states, 2 runs (108 to 123 atoms): 53 to 80 s each on 16 vCPUs (AMD EPYC, Intel Xeon).", "HSE06-D3(BJ) single point in our DFT code, with a search for lower electronic states (123 atoms): 431 s on 16 vCPUs (AMD EPYC 9755).", "ωB97M-V single point in our DFT code, with a search for lower electronic states (123 atoms): 1,165 s on 16 vCPUs (AMD EPYC).", "rev-vdW-DF2 single point of a molecule in our DFT code, with a search for lower electronic states, 2 runs (5 to 20 atoms): 27 to 29 s each on 8 vCPUs (AMD EPYC, Intel Xeon).", "RPBE single point of a molecule in our DFT code, with a search for lower electronic states, 2 runs (5 to 20 atoms): 16 to 18 s each on 8 vCPUs (AMD EPYC, Intel Xeon).", "HSE06-D3(BJ) single point of a molecule in our DFT code, with a search for lower electronic states (20 atoms): 15 s on one H200.", "ωB97M-V single point of a molecule in our DFT code, with a search for lower electronic states (20 atoms): 18 s on one H200.", "HSE06-D3(BJ) single point of a molecule in our DFT code, with a search for lower electronic states (5 atoms): 26 s on 8 vCPUs (Intel Xeon).", "ωB97M-V single point of a molecule in our DFT code, with a search for lower electronic states (5 atoms): 80 s on 8 vCPUs (Intel Xeon).", "HSE06-D3(BJ) single point in our DFT code, with a search for lower electronic states (108 atoms): 20 s on one H200.", "ωB97M-V single point in our DFT code, with a search for lower electronic states (108 atoms): 35 s on one H200.", "rev-vdW-DF2 single points on 4 structures in our DFT code, with a search for lower electronic states (128 atoms): 673 s on 16 vCPUs (Intel Xeon).", "RPBE single points on 4 structures in our DFT code, with a search for lower electronic states (128 atoms): 345 s on 16 vCPUs (Intel Xeon 6975P-C).", "HSE06-D3(BJ) single points on 4 structures in our DFT code, with a search for lower electronic states (128 atoms): 2,206 s on 16 vCPUs (Intel Xeon).", "ωB97M-V single points on 4 structures in our DFT code, with a search for lower electronic states (128 atoms): 3,658 s on 16 vCPUs (AMD EPYC).", "r²SCAN+rVV10 force constants by finite differences in our DFT code, 5 runs (108 to 128 atoms): 520 to 1,446 s each on 16 vCPUs (AMD EPYC, Intel Xeon).", "r²SCAN+rVV10 force constants by finite differences in our DFT code, 2 runs (5 to 20 atoms): 150 to 292 s each on 8 vCPUs (AMD EPYC, Intel Xeon)."]}